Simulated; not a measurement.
{"formula": "LaPO4", "space_group": "P2_1/c", "property": "relaxed structure and ground state", "method": {"name": "optB86b-vdW", "program": "VASP 6.6.1", "in_general": "The crystal is relaxed with density functional theory in VASP, a plane-wave PAW code, using optB86b-vdW, a nonlocal van der Waals functional, with spin. DFT starts from a learned potential's guess (PET-MAD or PET-OMat) where that lies near the starting structure, and from the starting structure too where the guess goes far. A few collinear magnetic orders are tried wherever a moment survives, and the relaxation keeps the starting symmetry unless such an order lowers it. All this is at 0 K, for perfectly ordered crystals, without zero-point energy, spin–orbit coupling or a Hubbard U. VASP gives the energies, forces and stresses, and our own optimiser moves the atoms and the cell, with the stress corrected for the finite cutoff."}, "structure": {"cell": {"a": 6.504, "b": 7.086, "c": 8.292, "beta": 126.52}, "sites": [["La", "4e", 0.1799, 0.1598, 0.2816], ["P", "4e", 0.3096, 0.664, 0.196], ["O", "4e", 0.1174, 0.6676, 0.6193], ["O", "4e", 0.1963, 0.5069, 0.2517], ["O", "4e", 0.3307, 0.608, 0.0253], ["O", "4e", 0.4137, 0.2148, 0.1269]], "relaxed_in": "optB86b-vdW", "starting_structure": "a measured one from the Crystallography Open Database", "before_relaxation": {"space_group": "P2_1/c", "cell": {"a": 6.503, "b": 7.071, "c": 8.28, "beta": 126.59}, "sites": [["La", "4e", 0.1809, 0.1603, 0.2815], ["P", "4e", 0.3074, 0.6639, 0.1953], ["O", "4e", 0.1165, 0.6685, 0.6201], ["O", "4e", 0.1974, 0.5077, 0.2497], ["O", "4e", 0.327, 0.6071, 0.0252], ["O", "4e", 0.4176, 0.2168, 0.1277]]}}, "values": {"volume_Å3_per_atom": 12.8, "density_g_per_cm3": 5.06, "formation_energy_eV_per_atom": -3.187, "band_gap_eV": 4.7, "least_direct_gap_eV": 4.7, "magnetic_order": "none"}, "measured": ["Measured at an unlisted temperature: a = 6.503 Å, b = 7.071 Å, c = 8.280 Å and β = 126.59° (Ni et al., American Mineralogist 80, 21, 1995; COD 9001647). The relaxed volume is 0.5% larger. In the measured cell, the relaxed fractional coordinates put every atom within 0.03 Å of its measured place."], "notes_on_the_results": {"notes": ["Relaxed LaPO₄: space group P2_1/c, 24 atoms in the primitive cell, 12.80 Å³ per atom, 5.06 g/cm³", "Neighbours: La has 9 O at 2.47 to 2.79 Å [1 more O at 3.19 Å]. P has 4 O (1 at 1.54, 2 at 1.55 and 1 at 1.56 Å). O1 has 1 P at 1.56 Å and 3 La (1 at 2.59, 1 at 2.67 and 1 at 2.79 Å). O2 has 1 P at 1.55 Å and 2 La at 2.48 and 2.54 Å. O3 has 1 P at 1.55 Å and 2 La at 2.51 and 2.60 Å. O4 has 1 P at 1.54 Å and 2 La at 2.47 and 2.54 Å.", "Formation energy: −3.187 eV per atom, from double hcp La (space group P6_3/mmc), black P (space group Cmce; measured enthalpies start from red P or else from white P, which lies higher) and O₂ molecules.", "Magnetism: no moments survive from a start with parallel spins.", "Band gap (optB86b-vdW): 4.70 eV, direct, at the zone-boundary point k = (0.5, 0, 0). The conduction bands are as low at a point near k = (0.34, 0, −0.35), to within 0.01 eV. Here k is in the reciprocal axes of the conventional cell."]}, "run_times": {"this_calculation": ["VASP, optB86b-vdW single point, 2 runs (24 atoms): 91 s (16 k-points, spin-polarised, light settings) and 2.6 min (72 k-points) on 32 vCPUs.", "The learned potential PET-OMat, finite-difference Hessian to precondition DFT's relaxation (24 atoms): 12 s on 4 vCPUs (AMD EPYC).", "VASP, optB86b-vdW relaxation (24 atoms, 16 k-points, 3 steps): 3.8 min on 32 vCPUs (Intel Xeon).", "VASP, optB86b-vdW single point with band energies (24 atoms, 36 k-points, bands at 126 k-points): 13 min on 32 vCPUs (AMD EPYC).", "Together these used 11 vCPU-hours."]}}